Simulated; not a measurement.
{"formula": "Na3U2VSe6", "space_group": "C2/m", "property": "orbital make-up of the electronic states", "method": {"name": "r²SCAN, with Löwdin's projections of the states", "program": "our DFT code", "known_error": "In our tests on 61 crystals, our DFT code and VASP agreed within 0.05 eV on a centre and 1 point on a share nine times in ten, but another choice of orbitals often changes a share by 10 to 60% of itself, and typically moves a centre by 0.1 eV, or by 0.3 for an early metal's d and 0.7 for a metal's p."}, "notes": ["Our DFT code projects the states on free atoms' orbitals, made orthogonal by Löwdin's method, and our own script averages over energy, so counts and shares are approximate.", "A shell's centre is the mean energy of the middle 80% of its filled states, over all its element's atoms, and its marks are the means around their 10% and 90% points. Its count includes its share of the bonds, so a formally empty shell has one too.", "In reality the 5f states of U are much changed by spin–orbit coupling and by correlation, which are left out, so their figures are only a rough guide.", "The shares of the highest filled and the lowest empty state are means over any states that are degenerate with them. Those within 0.3 eV can differ, since a flatter band nearby can outweigh that state.", "The rest of the states lies in shells that aren't named, such as most elements' outer s, or in no orbital, as between the atoms. Most metals' empty p shells aren't projected on, so their neighbours' counts and shares take in part of that weight.", "The d shell of U is wide enough to take in part of the neighbours' states, so its weight in the filled states can be too high.", "These states are calculated without spin–orbit coupling, which would split Se 4p.", "The remaining notes are on the crystal's structure and ground state.", "A partly filled 5f shell has several states in r²SCAN, and a calculation can end in one that is up to 0.1 eV per atom above the lowest, with another gap and another ranking of the magnetic orders.", "The ground state's moments on uranium are the spins alone, without the orbital moments that spin–orbit coupling brings. The real moments on uranium, and their order, may be quite different, or they may vanish.", "r²SCAN puts the filled 5f levels of uranium too high and the empty ones too low, so the real gap may be much wider than r²SCAN's.", "r²SCAN can choose the wrong magnetic order, or give one to a crystal that really has none."], "caution": "The crystal's structure or ground state is in some doubt; see the notes after the results.", "structure": {"cell": {"a": 7.135, "b": 12.148, "c": 7.348, "beta": 108.95}, "sites": [["Na", "2a", 0, 0, 0], ["Na", "4g", 0, 0.3324, 0], ["U", "4h", 0, 0.1681, 0.5], ["V", "2d", 0, 0.5, 0.5], ["Se", "4i", 0.2578, 0, 0.7238], ["Se", "8j", 0.2341, 0.3411, 0.7304]], "relaxed_in": "r²SCAN", "starting_structure": "a calculated one from the Alexandria database"}, "values": {"filled_shells": {"U 6d": {"electrons_per_atom": 2.2, "centre_eV": null, "lower_mark_eV": null, "upper_mark_eV": -2.2}, "U 5f": {"electrons_per_atom": 3.0, "centre_eV": -0.8, "lower_mark_eV": -2.7, "upper_mark_eV": -0.2}, "V 3d": {"electrons_per_atom": 3.7, "centre_eV": -1.52, "lower_mark_eV": -3.7, "upper_mark_eV": -0.7}, "Se 4p": {"electrons_per_atom": 4.7, "centre_eV": -3.27, "lower_mark_eV": -4.5, "upper_mark_eV": -2.3}}, "shares_within_0.3_eV_of_the_valence_band_top_percent": {"U 5f": 77, "Se 4p": 10, "V 3d": 7, "U 6d": 4, "the rest": 2}, "shares_within_0.3_eV_of_the_conduction_band_bottom_percent": {"U 5f": 70, "Se 4p": 17, "V 3d": 7, "U 6d": 4, "the rest": 2}, "shares_of_the_highest_filled_state_percent": {"U 5f": 67, "Se 4p": 18, "V 3d": 12, "U 6d": 2, "the rest": 1}, "shares_of_the_lowest_empty_state_percent": {"U 5f": 81, "Se 4p": 16, "U 6d": 2, "the rest": 1}, "other_spins_edge_below_the_valence_band_top_eV": 1.81, "other_spins_edge_above_the_conduction_band_bottom_eV": 0.8, "top_and_bottom_have_opposite_spins": false}, "ground_state": {"method": "r²SCAN", "program": "our DFT code", "energy_above_hull_meV_per_atom": 12, "magnetic_order": "ferromagnetic", "kind_of_order_is_decided_in_this_method": false}, "notes_on_the_results": {"notes": ["Part of U 6d lies far down, among the s bands, which pull its lower mark down to −13.3 eV, and can pull its centre too, which comes out at −4.80 eV, so neither is given as a value.", "Energies are from the valence-band top, and states are counted down to −12 eV, or −17 for U 6d, V 3d and Se 4p. A shell may have gaps between its marks, so its centre is a mean and needn't be a level. Weight in a distant band can pull a mark far out, and the centre too.", "The remaining notes are on the crystal's structure and ground state.", "The magnetic order is undecided, since the lowest states are too close to rank with confidence."]}, "run_times": {"this_property": ["Our DFT code, r²SCAN single point with density of states (12 atoms, 5×5×5 k-mesh, 800-point k-mesh for the density of states, spin-polarised): 4.0 min on 16 vCPUs (Intel Xeon)."]}}